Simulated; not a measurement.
{"formula": "ZrTiNi2", "space_group": "P2_1/m", "property": "electric field gradients and quadrupole couplings", "method": {"name": "r²SCAN", "program": "our DFT code", "known_error": "In our tests on 74 crystals, 83 quadrupole couplings of various elements lay typically 10% from the measured ones, and within 25% four times in five, though small ones can be far off."}, "notes": ["The gradients are for atoms at rest. Vzz is the tensor's principal value of largest size. A coupling is the size of eQVzz/h, for the isotope's tabulated quadrupole moment Q (Stone, IAEA, INDC(NDS)-0833, 2021). A site's number counts its element's sites in the structure's order."], "caution": "Some of these results are doubtful; see the notes after them.", "structure": {"cell": {"a": 5.166, "b": 3.996, "c": 6.258, "beta": 111.38}, "sites": [["Zr", "2e", 0.2184, 0.25, 0.4172], ["Ti", "2e", 0.2232, 0.25, 0.9231], ["Ni", "2e", 0.6621, 0.25, 0.2706], ["Ni", "2e", 0.6744, 0.25, 0.827]], "relaxed_in": "r²SCAN", "starting_structure": "a calculated one from the Alexandria database"}, "values": {"sites": {"Zr": {"Vzz_1e21_V_per_m2": -1.91, "asymmetry": 0.8, "isotope": "91Zr", "quadrupole_coupling_size_MHz": 8.11, "highest_NQR_line_MHz": 2.22}, "Ti": {"Vzz_1e21_V_per_m2": 1.43, "asymmetry": 0.37, "Vzz_axis": "at 54° to its shortest bond (to Ni)", "isotope": "49Ti", "quadrupole_coupling_size_MHz": 8.56, "highest_NQR_line_MHz": 1.81}, "Ni1": {"Vzz_1e21_V_per_m2": 2.89, "asymmetry": 0.5, "isotope": "61Ni", "quadrupole_coupling_size_MHz": 11.3, "highest_NQR_line_MHz": 5.89}, "Ni2": {"Vzz_1e21_V_per_m2": 3.18, "asymmetry": 0.93, "isotope": "61Ni", "quadrupole_coupling_size_MHz": 12.4, "highest_NQR_line_MHz": 7.07}}}, "ground_state": {"method": "r²SCAN", "program": "our DFT code", "energy_above_hull_meV_per_atom": 5, "magnetic_order": "none"}, "notes_on_the_results": {"notes": ["The gradient at Ni1 and Ni2 is less sure than the known error says. In our repeats of gradients over 0.3 × 10²¹ V/m² that passed our other checks, our DFT code's and VASP's sizes differed by over a quarter at 17 of 48 sites of Ni and 12 of 44 of Ir, against 4% of all others.", "At Zr, Ni1 and Ni2, a coarser mesh of k-points may change the gradient by up to a quarter, or by 0.04 × 10²¹ V/m² where it is small.", "Where the asymmetry is near 1, Vzz's sign and axis say little.", "The remaining notes are on the crystal's structure and ground state.", "Learned potentials relaxed some other structures of this formula and put them higher, and DFT didn't calculate them, so one may still be lower."]}, "run_times": {"this_property": ["Our DFT code, r²SCAN single point with electric field gradients, 2 runs (8 atoms): 27 s (1,540 k-points) and 41 s (3,276 k-points) on 16 vCPUs (AMD EPYC)."]}}